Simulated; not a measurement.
{"property": "adsorption energy", "adsorbate": "SiH3(NEt2)", "adsorbate_name": "(diethylamino)silane", "adsorbate_formula": "C4H13NSi", "surface": "bare cubic TaN(100), distorted", "series": ["Adsorption of the monoaminosilanes on bare cubic TaN(100), distorted, changing the amino group"], "definition": "The energy of the slab with one adsorbate, less those of the relaxed clean slab and the free adsorbate, so that a negative one means binding. It has no zero-point, thermal or spin–orbit term.", "method": "Plane-wave PAW DFT, with a dipole correction and Gaussian smearing of 0.2 eV, extrapolated to none. r²SCAN+rVV10 relaxed the slabs at a cutoff of 570 eV with a Γ-centred 3×3 mesh. rev-vdW-DF2 and vdW-DF2 each relaxed the lowest structure and its references again, with no search of its own (so a looser form may be lower in it) and with the slab scaled to its own lattice, at 510 eV (570 for vdW-DF2). The free adsorbate is in a box, at Γ with 0.01 eV of smearing, relaxed from a conformer that the learned potential OrbMol chose. The DFT code's cutoffs are the middle of a smooth edge, and its single points have its search for lower electronic states. The slab's runs have no spin.", "slab": "The slab was cut from the bulk crystal, with 3 atomic layers. The lowest is held at the bulk's places. The best arrangements from annealing with the learned potential PET-MAD-S were at most 0.01 eV lower in DFT. Its cell has 48 Ta and 48 N, and one adsorbate on one side, which is 0.65 per nm².", "search": "The learned potential PET-MAD with D3 and another learned potential proposed poses from 240 starts and 48 further moves. DFT took a few steps in 10 trials, and went on to relax 5. The search was for the whole molecule, and didn't look for its reactions, whose products may lie much lower. Starts were put in contact, so a barrier may lie between the gas and a structure here.", "known_errors": "Against 5 measured energies of small molecules on RuO₂, IrO₂ and TiN, r²SCAN+rVV10 failed our check. It missed them by 0.47 eV on average (41% of their mean), mostly binding too strongly. The other methods' errors in the energies were 31% in rev-vdW-DF2, 17% in vdW-DF2 and 36% in RPBE. None of those adsorbates had Si. Against the RPA on its own structures, on Cu, Ru, Mo and TiN, r²SCAN+rVV10 bound molecules more strongly by 0.42 eV on average (44%, in 38 cases), and atoms and radicals by 0.45 eV (12%, in 17). rev-vdW-DF2 did so by 21% and 13%. In 70 random cases, two searches that were at least as thorough as this one differed by over 0.05 eV in five (by up to 1.2 eV, or about 50%), and in a sixth only one of them found a minimum with the molecule whole. So a lower structure is missed in a few per cent or more. In 25 cases, 1.3 to 2 times the area moved the energy by 0.02 eV on average (1%), and 0.19 at most. On ten metallic faces two more held layers moved CO's and O's energies by 0.06 eV on average (2%), and by 0.13 at most. ", "notes": ["Real cubic TaN has vacancies. This perfect, thin slab distorts, which lifts one top N in four and lowers the energy by about 0.17 eV for each top Ta. That pattern is this cell's, not a measured one, and an adsorbate can change it.", "The energies here count from a higher, metastable form."], "adsorption_energy_eV": {"r²SCAN+rVV10": -2.34, "rev-vdW-DF2": -2.03, "vdW-DF2": -1.11}, "agreement": "The 3 functionals agree on the sign. They span 1.23 eV, or 53% of r²SCAN+rVV10's value.", "lower_product_from_another_start": {"about": "So in r²SCAN+rVV10 the whole adsorbate is at best metastable. The barrier to this wasn't calculated and may be high, and other products may lie lower.", "binding": "It is split into C4H11NSi (bonded to the surface's N and Ta) and 2 × H (bonded to the surface's Ta). Within the adsorbate 2 Si–H bonds opened.", "energy_from_the_same_zero_eV": {"r²SCAN+rVV10": -2.38, "rev-vdW-DF2": -2.18, "vdW-DF2": null}, "why_null": {"vdW-DF2": "It didn't keep this form in that functional. It is split into C4H10NSi (bonded to the surface's N and Ta) and 3 × H (bonded to the surface's Ta). Within the adsorbate 3 Si–H bonds opened."}}, "log10_of_the_desorption_rate_per_s": {"about": "Only an estimate, which takes the binding energy for the barrier. Its prefactor of 1e16 per second is assumed, and could be off by two or three powers of ten. Each 0.1 eV of error in the energy is about another, and r²SCAN+rVV10 mostly binds too strongly, so the true rate is probably higher, and may lie outside the range. A reaction may come first.", "150 °C": {"r²SCAN+rVV10": -12, "range_over_the_functionals": [-12, 3]}, "300 °C": {"r²SCAN+rVV10": -5, "range_over_the_functionals": [-5, 6]}}, "in_r²SCAN+rVV10": {"geometry": {"about": "A bond here is a distance within 0.4 Å of the sum of two covalent radii, or 0.3 Å with H.", "binding": "Its Si is bonded to 1 N of the surface; 2 of its H are each bonded to 1 Ta of the surface; its N is bonded to 1 Ta of the surface.", "bonds_to_the_surface": {"adsorbate Si (which had bonds to 3 H and 1 N) to surface N (which had bonds to 5 Ta)": {"ang": [1.74], "bond_index_ICOBI": [0.79]}, "adsorbate H (which had bonds to 1 Si) to surface Ta (which had 5 N among its neighbours)": {"ang": [1.99, 1.99], "bond_index_ICOBI": [0.28, 0.27]}, "adsorbate N (which had bonds to 2 C and 1 Si) to surface Ta (which had 5 N among its neighbours)": {"ang": [2.45], "bond_index_ICOBI": [0.34]}}, "height_of_its_lowest_Si_over_the_outermost_N_ang": 1.36, "its_most_changed_bonds_free_and_adsorbed_ang": {"Si–H": [[1.484, 1.671], [1.484, 1.662], [1.496, 1.501]], "Si–N": [[1.716, 1.811]], "C–N": [[1.46, 1.505], [1.459, 1.491]]}, "angles_free_and_adsorbed_deg": {"at its bonded N": [[116.2, 119.2, 119.9], [110.4, 113.4, 115.7]]}, "largest_move_in_the_slab_but_for_H_ang": {"N": 0.43}, "shortest_distance_to_its_periodic_images_ang": 7.28}, "parts_of_the_energy_eV": {"straining_the_slab": 0.54, "straining_the_adsorbate": 2.58, "joining_the_two_in_those_shapes": -5.46}, "rVV10's_term_within_the_whole_eV": -0.68, "bader_charges_e": {"net_on_the_adsorbate's_atoms": 0.18, "at_its_closest_bonds_before_and_after": {"adsorbate Si (which had bonds to 3 H and 1 N)": [2.9, 2.94], "surface N (which had bonds to 5 Ta)": [-1.77, -2.07], "adsorbate H (which had bonds to 1 Si)": [-0.7, -0.67], "adsorbate N (which had bonds to 2 C and 1 Si)": [-1.54, -1.48]}}, "dipole_of_the_free_adsorbate_debye": 1.23, "work_function_clean_and_covered_eV": [3.35, 3.0], "d_band_centre_of_the_clean_site_from_the_fermi_level_eV": {"Ta": 0.56}, "structure": {"about": "In Å, from the slab's nearest atom, with z along the outward normal.", "cell_ang": [[12.409, 0.0, 0.0], [0.0, 12.409, 0.0], [0.0, 0.0, 26.0]], "adsorbate": ["Si -0.06 0.06 1.74", "H 0.82 -0.82 2.56", "H 1.13 1.21 1.77", "H -1.23 -1.14 1.78", "C -1.60 3.47 3.59", "C -0.63 2.43 3.07", "N -1.26 1.29 2.31", "C -2.43 0.76 3.06", "C -2.08 0.18 4.42", "H -1.03 4.33 3.95", "H -2.21 3.11 4.43", "H -2.28 3.82 2.81", "H 0.08 2.91 2.40", "H -0.04 2.02 3.90", "H -2.89 -0.01 2.45", "H -3.16 1.56 3.15", "H -1.67 0.93 5.10", "H -2.98 -0.22 4.89", "H -1.36 -0.63 4.33"], "nearest_atoms_of_the_slab": ["N 0.00 0.00 0.00", "Ta -1.70 -1.64 -0.09", "Ta 1.69 1.68 -0.08", "N -3.19 0.03 0.13", "N -0.01 3.15 0.02", "Ta -1.76 1.74 -0.04", "N -3.20 3.19 0.59", "N 3.08 -0.02 0.14", "N 0.02 -3.11 0.05", "Ta 1.74 -1.73 -0.11", "N -3.15 -3.11 0.59", "N 3.13 3.15 0.57", "Ta -1.71 4.62 -0.15", "Ta 1.67 4.56 -0.12", "Ta -4.55 -1.65 -0.12", "Ta -4.58 1.69 -0.13", "N -3.16 6.23 0.20", "Ta -4.59 4.60 -0.13", "N 3.14 -3.13 0.59"]}}, "as_the_other_functionals_relaxed_it": {"rev-vdW-DF2": {"lattice_longer_by_percent": 0.4, "bond_from_its_Si_to_N_ang": 1.76}, "vdW-DF2": {"lattice_longer_by_percent": 2.9, "bond_from_its_Si_to_N_ang": 1.76}}, "orbital_levels_from_the_vacuum_eV": {"about": "An empty level within 1.2 eV of the vacuum is left out.", "r²SCAN+rVV10": {"free_adsorbate": {"highest_filled": -5.28}}}, "runs_below": "They are those on the slab with its adsorbate, and any that ran out of memory. The references' had like inputs, and are left out with their warnings. The first steps were stopped after six on purpose, which the DFT code can call a failure.", "run_times": ["run in the DFT code that needed more memory, 19 runs: 111 to 729 s each on 8 vCPUs (AMD EPYC, Intel Xeon).", "relaxations with a learned potential, and not DFT (115 atoms): 51 s on one shared H100.", "search for poses with the learned potential PET-MAD-S 1.6.0 and D3 (115 atoms): 1,313 s on 16 vCPUs (AMD EPYC).", "r²SCAN+rVV10 first steps from several poses in the DFT code, 3 runs (115 atoms): 995 to 2,465 s each on 16 vCPUs (AMD EPYC, Intel Xeon).", "r²SCAN+rVV10 relaxation, 5 runs (115 atoms): 845 to 2,615 s each on 16 vCPUs (AMD EPYC, Intel Xeon).", "r²SCAN+rVV10 single point, 3 runs (115 atoms): 764 to 1,617 s each on 16 vCPUs (Intel Xeon).", "rev-vdW-DF2 relaxation, 2 runs (115 atoms): 949 to 1,066 s each on 16 vCPUs (AMD EPYC, Intel Xeon).", "rev-vdW-DF2 single point, 2 runs (115 atoms): 231 to 429 s each on 16 vCPUs (AMD EPYC, Intel Xeon).", "vdW-DF2 relaxation, 2 runs (115 atoms): 1,231 to 2,613 s each on 16 vCPUs (AMD EPYC, Intel Xeon).", "vdW-DF2 single point, 2 runs (115 atoms): 291 to 317 s each on 16 vCPUs (AMD EPYC)."]}